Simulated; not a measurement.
{"formula": "InF4", "space_group": "C2/m", "property": "phonon spectrum", "method": {"name": "harmonic phonons by finite displacements in r²SCAN+rVV10", "program": "The DFT code for the forces and phonopy 4.13 for the interpolation, with our own scripts for the force constants and sums", "known_error": "In our tests of r²SCAN on insulators without moments, the highest optical frequency at Γ, without any longitudinal shift, was typically 1.3% from the measured one (91 crystals) and the entropy at 298 K 1.2% (62), with nine in ten within about 6 and 4%, but one soft polar mode was 30% too low."}, "notes": ["The force constants are from frozen waves at 6 distinct wavevectors, on a superlattice that is at least 10 Å across. One further wave was calculated apart, and the interpolation doesn't use it.", "The LO–TO splitting is from Born charges and ε∞ found by perturbation theory with r²SCAN.", "The sums over the modes are given whether or not the crystal survives to each temperature, and leave out anharmonicity and thermal expansion.", "An instability between the calculated wavevectors could be missed, as could a weak one to a uniform strain.", "The Debye temperature is that of a Debye spectrum with the same mean frequency, and can lie far from the usual one, which rests on the sound waves.", "Wavevectors q are in the reciprocal axes of the conventional cell. After ≡ comes the shortest equivalent one.", "The remaining notes are on the crystal's structure and ground state.", "The gap of a halide in r²SCAN+rVV10 is typically 25 to 35% too narrow, by our tests."], "caution": "Some of these results are doubtful; see the notes after them.", "values": {"has_imaginary_modes": null, "highest_frequency_cm-1": 993, "optical_frequencies_at_gamma_cm-1": [68, 83, 87, 91, 109, 111, 125, 153, 168, 176, 180, 195, 211, 211, 337, 339, 345, 359, 409, 410, 413, 430, 460, 470, 473, 497, 991], "frequencies_at_zone_boundary_cm-1": {"q = (1/2, 1/2, 1/2)": [15, 37, 49, 68, 91, 93, 103, 106, 121, 124, 155, 156, 170, 174, 196, 210, 220, 337, 359, 364, 385, 403, 408, 419, 455, 466, 472, 480, 493, 993], "q = (1/2, 1/2, 0)": [19, 44, 50, 58, 87, 96, 98, 120, 126, 136, 143, 152, 165, 173, 195, 212, 219, 338, 355, 365, 373, 394, 409, 418, 458, 469, 472, 490, 505, 991], "q = (1, 0, 0) ≡ (0, 1, 0)": [22, 34, 43, 73, 79, 97, 105, 119, 125, 132, 148, 150, 166, 173, 196, 215, 216, 338, 352, 358, 371, 397, 413, 422, 464, 464, 474, 486, 508, 991], "q = (1, 0, 1/2) ≡ (0, 1, 1/2)": [25, 29, 55, 66, 85, 90, 94, 102, 125, 132, 157, 158, 167, 175, 195, 211, 217, 335, 356, 362, 379, 412, 413, 424, 457, 458, 474, 476, 496, 991], "q = (0, 0, 1/2)": [26, 32, 33, 52, 72, 79, 84, 120, 123, 136, 148, 162, 175, 185, 196, 210, 211, 336, 339, 351, 355, 410, 413, 430, 460, 462, 468, 474, 495, 990]}, "dispersion_cm-1": {"(ζ, 0, 0)": {"ζ = 0": [0, 0, 0, 68, 83, 87, 91, 111, 111, 125, 153, 168, 176, 195, 201, 211, 211, 337, 339, 347, 359, 409, 410, 430, 460, 470, 473, 497, 500, 991], "ζ = 1/2*": [30, 37, 51, 60, 89, 89, 109, 111, 116, 133, 150, 154, 172, 186, 188, 196, 227, 331, 360, 368, 375, 397, 406, 419, 458, 468, 474, 494, 498, 991], "ζ = 1": [22, 34, 43, 73, 79, 97, 105, 119, 125, 132, 148, 150, 166, 173, 196, 215, 216, 338, 352, 358, 371, 397, 413, 422, 464, 464, 474, 486, 508, 991]}, "(0, ζ, 0)": {"ζ = 0": [0, 0, 0, 68, 83, 87, 91, 109, 113, 125, 153, 168, 180, 195, 201, 211, 211, 337, 339, 345, 359, 409, 413, 430, 460, 470, 473, 494, 503, 991], "ζ = 1/2*": [16, 23, 54, 74, 76, 87, 104, 106, 108, 128, 150, 166, 178, 185, 195, 212, 213, 337, 346, 351, 365, 404, 411, 427, 461, 468, 473, 491, 506, 991], "ζ = 1": [22, 34, 43, 73, 79, 97, 105, 119, 125, 132, 148, 150, 166, 173, 196, 215, 216, 338, 352, 358, 371, 397, 413, 422, 464, 464, 474, 486, 508, 991]}, "(0, 0, ζ)": {"ζ = 0": [0, 0, 0, 68, 83, 87, 91, 111, 111, 125, 158, 168, 176, 180, 195, 211, 211, 337, 339, 346, 359, 410, 413, 430, 460, 462, 470, 473, 497, 991], "ζ = 1/4*": [16, 20, 22, 68, 74, 81, 87, 116, 117, 130, 154, 165, 176, 183, 196, 211, 211, 337, 339, 349, 357, 410, 413, 430, 460, 462, 469, 474, 496, 991], "ζ = 1/2": [26, 32, 33, 52, 72, 79, 84, 120, 123, 136, 148, 162, 175, 185, 196, 210, 211, 336, 339, 351, 355, 410, 413, 430, 460, 462, 468, 474, 495, 990]}}, "density_of_states": {"bin_width_cm-1": 50, "percent_of_modes": [7, 14, 13, 17, 6, 0, 4, 10, 10, 16, 1, 0, 0, 0, 0, 0, 0, 0, 0, 3]}, "mean_frequency_cm-1": 270, "mean_frequency_by_element_cm-1": {"In": 172, "F": 295}, "debye_temperature_of_the_mean_frequency_K": 518, "widest_gap_cm-1": 482, "branch_groups": [{"branches": 17, "range_cm-1": [0, 229], "kinetic_energy_percent": {"F": 71, "In": 29}}, {"branches": 4, "range_cm-1": [324, 385], "kinetic_energy_percent": {"F": 97}}, {"branches": 8, "range_cm-1": [394, 508], "kinetic_energy_percent": {"F": 87, "In": 13}}, {"branches": 1, "range_cm-1": [990, 993], "kinetic_energy_percent": {"F": 100}}], "zero_point_energy_meV_per_atom": 50.3, "vibrational_free_energy_meV_per_atom": {"50 K": 49, "100 K": 45, "200 K": 28, "298 K": 3, "600 K": -115, "1000 K": -328}, "vibrational_entropy_J_per_K_mol_atoms": {"50 K": 4.6, "100 K": 10.8, "200 K": 21.1, "298 K": 28.9, "600 K": 44.7, "1000 K": 57.1}, "isochoric_heat_capacity_J_per_K_mol_atoms": {"50 K": 6.3, "100 K": 11.7, "200 K": 18.1, "298 K": 21.0, "600 K": 23.7, "1000 K": 24.5}, "isochoric_specific_heat_at_298_K_J_per_g_K": 0.549, "mean_on_site_force_constant_N_per_m": {"In": 340, "F": 147}, "rms_displacement_along_one_axis_at_298_K_Å": null, "rms_displacement_along_one_axis_at_0_K_Å": null, "rms_displacement_by_axis_at_298_K_Å": null}, "structure": {"cell": {"a": 5.741, "b": 10.033, "c": 5.496, "beta": 99.31}, "sites": [["In", "4g", 0, 0.1667, 0], ["F", "4i", 0.0824, 0, 0.7996], ["F", "4i", 0.3978, 0, 0.5551], ["F", "8j", 0.1675, 0.2995, 0.7914]], "relaxed_in": "r²SCAN+rVV10", "starting_structure": "a calculated one from the Open Quantum Materials Database"}, "ground_state": {"method": "r²SCAN+rVV10", "program": "dft", "energy_above_hull_meV_per_atom": 114, "magnetic_order": "none"}, "notes_on_the_results": {"notes": ["No mode is imaginary at the wavevectors that were calculated. Between them the interpolation dips to 14i cm⁻¹ in a few modes, which is probably its own error. Calculated directly at q = (1/8, 1/8, 1/4), where it gave 12i, the lowest mode is 14 cm⁻¹. At its other dips, calculated directly, the lowest mode is 16 cm⁻¹ at q = (1/4, 0, −1/8).", "The optical frequencies at Γ are without the shift of the longitudinal modes, which takes none above the highest.", "The zone's boundary is listed only where a wave doubles the cell. The softest mode there has 64% of its kinetic energy on In and 36% on F. F moves furthest.", "The displacements are unsettled and may be far off, and the sums at 50 to 200 K are less sure than the rest, since they rest on the longest waves, which the interpolation makes too soft.", "A mode at Γ or on the zone's boundary is too soft, beside the calculation's noise, to be sure of its frequency or that it's real.", "The dispersion's lines are in the reciprocal axes of the conventional cell, and run from Γ up to the wave that doubles the primitive cell. A point with * is interpolated, which is least sure for the lowest branches, and can make a real mode imaginary. At ζ = 0 the longitudinal modes have their shift for that direction. Here the interpolation may well make the lowest modes too soft."]}, "run_times": {"this_property": ["r²SCAN+rVV10 single point, 21 runs (10 atoms): from 7 s (64 k-points) to 17 s (72 k-points) on 4 vCPUs (AMD EPYC), summing to 3.6 min.", "r²SCAN+rVV10 single point, 82 runs: from 5 s (20 atoms, 32 k-points) to 41 s (80 atoms, 9 k-points) on 16 vCPUs, summing to 18 min.", "r²SCAN DFPT permittivity and Born charges with their ground state (10 atoms, 64 k-points, further k-points of its own for the field's response): 11 s on 16 vCPUs (AMD EPYC).", "phonopy, phonon spectrum and thermal properties from given force constants (10 atoms): 5 s on 4 vCPUs (Intel Xeon).", "phonopy, phonon density of states from given force constants (10 atoms): 3 s on 4 vCPUs (Intel Xeon).", "phonopy, phonon dispersion from given force constants (10 atoms): 1 s on 4 vCPUs (Intel Xeon).", "Together these used 5.1 vCPU-hours."]}}